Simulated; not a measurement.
{"formula": "La2Fe2O7", "space_group": "Fd-3m", "property": "magnetic ordering temperature, exchange couplings and magnons", "method": {"name": "r²SCAN linear response, with a classical Monte Carlo", "program": "The DFT code and UppASD 6.0.2"}, "notes": ["The spins are turned slightly, with all the electrons free to relax, and the energy is mapped on E = −Σ J e·e over pairs of unit vectors, so a positive J favours parallel spins.", "The response leaves out the U with which the crystal was relaxed.", "The Curie–Weiss temperature is much rougher than an ordering temperature, and can have the wrong sign where couplings compete.", "A coupling's neighbours are the number of such pairs that an atom of its first site has, on average.", "An element's sites are numbered as they come in the structure.", "The remaining notes are on the crystal's structure and ground state.", "r²SCAN+U can choose the wrong magnetic order, or give one to a crystal that really has none."], "caution": "Some of these results are doubtful; see the notes after them.", "structure": {"origin_choice": 2, "cell": {"a": 10.389}, "sites": [["La", "16c", 0, 0, 0], ["Fe", "16d", 0.5, 0.5, 0.5], ["O", "8a", 0.125, 0.125, 0.125], ["O", "48f", 0.4265, 0.125, 0.125]], "relaxed_in": "r²SCAN+U (U = 2.5 eV on Fe)", "starting_structure": "a guess, made by putting other elements into another crystal's structure, and relaxing or resizing it with learned potentials"}, "values": {"curie_temperature_K": 190, "mean_field_temperature_K": 269, "curie_weiss_temperature_K": 269, "model_keeps_the_order": true, "magnon_bandwidth_meV": 54, "spin_wave_stiffness_meV_Å2": 70, "exchange_stiffness_pJ_per_m": 1.6, "mean_spins_with_what_they_induce_μB": {"Fe": 4.0}, "chief_couplings": [{"pair": "Fe–Fe", "distance_Å": 3.67, "neighbours": 6, "J_meV": 9.0}, {"pair": "Fe–Fe", "distance_Å": 6.36, "neighbours": 12, "J_meV": 2.4}, {"pair": "Fe–Fe", "distance_Å": 7.35, "neighbours": 6, "J_meV": -1.9}, {"pair": "Fe–Fe", "distance_Å": 7.35, "neighbours": 6, "J_meV": 0.2}, {"pair": "Fe–Fe", "distance_Å": 11.02, "neighbours": 6, "J_meV": -1.0}, {"pair": "Fe–Fe", "distance_Å": 11.02, "neighbours": 12, "J_meV": 0.1}]}, "ground_state": {"method": "r²SCAN+U", "program": "dft", "energy_above_hull_meV_per_atom": 135, "magnetic_order": "ferromagnetic"}, "notes_on_the_results": {"notes": ["An oxide or a halide without a gap is often a false metal, whose couplings can be far from the real crystal's.", "In this calculation it is a metal. The moment on O2 (0.13 μB) counts as induced, and not as a spin. Induced moments are by Hirshfeld's partitioning.", "All of one atom's couplings add up to: Fe +69.5 meV. The model fades them out between 12 and 24 Å, and each sum is of the faded ones, though the chief couplings are given whole.", "In the model this order is stable against every small turn, so no spiral, canting or other order lies lower.", "The magnons are from linear spin-wave theory without anisotropy. The higher magnons would be broadened by the electrons' spin flips.", "The response is on a k-mesh of 343 points, with a smearing of 0.1 eV.", "A metal's distant couplings converge slowly. In our test on 142 metals of up to 16 atoms, by the force theorem, a k-mesh 1.5 times as fine, with the couplings faded out by 36 Å, changed the mean-field temperature by a median 1%. It changed those stiffnesses and magnon speeds that we would give as values by a median 3%, and one in ten by over 14%, and it reversed the order's stability against small turns in 9 of the metals.", "The remaining notes are on the crystal's structure and ground state.", "The Fe ions lie on a symmetry axis and, by a rough count from the net moment, may have their d level partly filled, and no run started from a Jahn–Teller distortion that alternates from ion to ion. So r²SCAN+U could have missed a gap that needs such a distortion, or an order of the orbitals or charges.", "The crystal comes out as a metal with its U, which suits insulators: a U favours moments, and an order of charges or orbitals that would open a gap can be missed."]}, "run_times": {"this_property": ["r²SCAN single point (22 atoms, 4×4×4 k-mesh, spin-polarised, light settings): 20 s on 4 vCPUs (AMD EPYC).", "r²SCAN single point with exchange couplings (22 atoms, 7×7×7 k-mesh, spin-polarised): 14 min on 4 vCPUs (Intel Xeon).", "UppASD, classical Heisenberg Monte Carlo temperature scan with the model's ground state and spin waves (4 spins and 1,564 couplings per cell, supercells of some thousands of spins): 9.8 min on 2 vCPUs (AMD EPYC).", "Together these used 78 vCPU-minutes."]}}